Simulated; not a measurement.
{"formula": "Gd2O3", "space_group": "P-3m1", "property": "magnetic ground state among collinear orders", "method": {"name": "r²SCAN", "program": "dft", "known_error": "On compounds whose moments are Gd's in our tests, it told rightly whether a magnet has a net moment or is an antiferromagnet in 74 of 88, and gave a net moment to 14 of the 68 antiferromagnets."}, "notes": ["The moments are spins alone, and a site's is that within a sphere whose radius is about 0.4 of its atom's shortest bond.", "A real form can lie above another if it is made at high pressure or temperature. DFT can also misrank two forms, as r²SCAN puts rutile above anatase, and hcp Co above bcc.", "The gap in r²SCAN is typically 20 to 30% too narrow, by our tests."], "caution": "Some of these results are doubtful; see the notes after them.", "values": {"magnetic_order": "antiferromagnetic", "kind_of_order_is_decided_in_this_method": true, "net_moment_μB_per_formula_unit": 0.0, "site_moments_μB": {"Gd": [6.84, -6.84]}, "list_of_orders": [{"order": "the ground state's order (spins opposed in 1/3 of the Gd–Gd pairs at 3.63 Å, 2/3 at 3.67 Å, all at 5.20 Å and none at 5.23 Å)", "energy_meV_per_magnetic_atom": -5.0}, {"order": "spins opposed in 2/3 of the Gd–Gd pairs at 3.63 Å, 2/3 at 3.67 Å, none at 5.20 Å and none at 5.23 Å", "energy_meV_per_magnetic_atom": -4.6}, {"order": "spins opposed in 1/3 of the Gd–Gd pairs at 3.63 Å, 1/3 at 3.67 Å, all at 5.20 Å and all at 5.23 Å", "energy_meV_per_magnetic_atom": -4.3}, {"order": "spins opposed in all of the Gd–Gd pairs at 3.63 Å, all at 3.67 Å, all at 5.20 Å and all at 5.23 Å", "energy_meV_per_magnetic_atom": -3.9}, {"order": "parallel spins", "energy_meV_per_magnetic_atom": 0}]}, "structure": {"cell": {"a": 3.726, "c": 5.903}, "sites": [["Gd", "2d", "1/3", "2/3", 0.2481], ["O", "1a", 0, 0, 0], ["O", "2d", "1/3", "2/3", 0.6458]], "relaxed_in": "r²SCAN", "starting_structure": "a calculated one from the Materials Project"}, "ground_state": {"method": "r²SCAN", "program": "dft", "energy_above_hull_meV_per_atom": 30}, "notes_on_the_results": {"notes": ["By their coarse meshes of k-points, the list's energies can be several meV off.", "The crystal lies 30 meV per atom above another structure of this formula, a measured one (COD 4004084) in space group Ia-3.", "Spins are opposed in 1/3 of the Gd–Gd pairs at 3.63 Å and in 2/3 at 3.67 Å. The spins form alternating (101) layers, 2.8 Å apart. The pairs that O bridges at over 140° are Gd–O–Gd at 5.20 Å (180°), all opposed.", "This is the lowest state found from eight collinear starts. The list's distances and energies, per Gd, are from rougher runs with fewer k-points, on the structure relaxed from parallel spins. With the full k-points, and relaxed only where that promised a gain, this state lies 5.0 meV per Gd below parallel spins. The list leaves out further states, from −3.9 up."]}}